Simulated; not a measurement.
{"formula": "NaTlNpCl5", "space_group": "C2/c", "property": "refractive index and optical absorption", "method": {"name": "r²SCAN+rVV10 by independent particles, moved to HSE06's gap, without excitons, local fields, phonons or spin–orbit coupling", "program": "dft", "known_error": "We have no test on magnets, and in our tests on 54 other crystals with direct gaps over 1.2 eV, it missed the refractive index measured below the gap by 3% on average."}, "notes": ["Spin–orbit coupling, which is left out, splits a partly filled f shell, and may change the gap and this spectrum markedly.", "The onsets share the error of HSE06's gap. We have no test on such magnets, and in our tests on four magnetic dioxides of actinides HSE06 missed the measured gap by 0.3 eV on average.", "The remaining notes are on the crystal's structure and ground state.", "A partly filled 5f shell has several states in r²SCAN, and a calculation can end in one that is up to 0.1 eV per atom above the lowest, with another gap and another ranking of the magnetic orders.", "The ground state's moments on neptunium are the spins alone, without the orbital moments that spin–orbit coupling brings. The real moments on neptunium, and their order, may be quite different, or they may vanish.", "r²SCAN puts the filled 5f levels of neptunium too high and the empty ones too low, so the real gap may be much wider than r²SCAN's, as it was by 1.5 to 2 eV in our tests of three dioxides.", "With spin–orbit coupling a gap in r²SCAN+rVV10 is usually too narrow, so it needn't be nearer the real one than the gap without.", "r²SCAN+rVV10 can choose the wrong magnetic order, or give one to a crystal that really has none."], "caution": "Some of these results are doubtful; see the notes after them.", "values": {"refractive_index_at_long_wavelengths": 1.73, "electronic_permittivity": 2.99, "refractive_index_at_589_nm": 1.76, "refractive_index_at_589_nm_by_polarisation": {"at 3° from c": 1.73, "along b": 1.76, "nearly perpendicular to the bc plane": 1.78}, "birefringence_at_long_wavelengths": 0.047, "birefringence_at_589_nm": 0.049, "abbe_number": 34, "onset_of_direct_absorption_at_1_per_μm_eV": 3.84, "onset_above_band_gap_eV": 0.27, "onset_of_direct_absorption_at_10_per_μm_eV": 5.06, "direct_absorption_at_589_nm_per_μm": 0, "efficiency_of_an_ideal_solar_cell_0.5_μm_thick_by_direct_absorption_percent": 0.3}, "structure": {"cell": {"a": 8.56, "b": 12.49, "c": 9.682, "beta": 106.62}, "sites": [["Na", "4e", 0, 0.3287, 0.25], ["Tl", "4e", 0, 0.6345, 0.25], ["Np", "4a", 0, 0, 0], ["Cl", "4e", 0, 0.8937, 0.25], ["Cl", "8f", 0.1331, 0.1883, 0.1179], ["Cl", "8f", 0.1858, 0.4374, 0.4756]], "relaxed_in": "r²SCAN+rVV10", "starting_structure": "a calculated one from the Alexandria database"}, "ground_state": {"method": "r²SCAN+rVV10", "program": "dft", "energy_above_hull_meV_per_atom": 100, "magnetic_order": "ferromagnetic", "kind_of_order_is_decided_in_this_method": false}, "notes_on_the_results": {"notes": ["Every transition is moved up by 1.84 eV, which makes the least direct gap 3.61 eV, as in HSE06. The band gap in HSE06 is 3.58 eV, and without phonons nothing is absorbed between the two.", "The transition across r²SCAN+rVV10's least direct gap, at Γ, is forbidden or nearly so: its Kane energy 2|p|²/m is under 0.01 eV. No transition at that point up to 3.0 eV higher has a mean Kane energy of 1 eV.", "Some polarisation reaches 1 per μm at 3.82 eV, and at 4.58 eV all of them do, a spread of 0.76 eV. The first polarisation lies at 31° from c and the last at 42° from a, 84° apart. In between, the strongest absorption falls back to 1.3 per μm, at 4.33 eV.", "Up to 11 eV, the mean ε₂, smoothed by 0.1 eV, has peaks of 0.82 at 5.3 eV and 4.9 at 8.7 eV.", "The shift exceeds the gap that it corrects, so the strength of the absorption near the edge is uncertain. Where that absorption is strong, the index is uncertain too, even at long wavelengths. In a magnet one shift for all transitions is crude, and those within an ion's own shell, which colour many such crystals, are missing. With Tl and Np, spin–orbit coupling could lower the edge by anything from almost nothing to about 1.2 eV, and no value from this spectrum is corrected for that. If p, d or f levels of Tl and Np form a band edge, spin–orbit coupling mixes them, which can brighten a weak or forbidden transition, though not one that parity forbids, and can shrink the spread between polarisations. r²SCAN+rVV10 misplaces the f levels of Np, so the transitions from or to them are unreliable.", "The remaining notes are on the crystal's structure and ground state.", "The magnetic order is undecided, since the lowest states are too close to rank with confidence."]}, "run_times": {"this_property": ["HSE06 single point with band energies, 2 runs (16 atoms, 18 k-points, bands at 5 k-points, spin-polarised): 7.5 to 12 min each on 16 vCPUs (Intel Xeon).", "PBEsol+U single point, 2 runs (16 atoms, 9 k-points, spin-polarised): 22 s to 3.7 min each on 4 vCPUs (Intel Xeon).", "PBEsol+U search for the lowest filling of the orbitals (16 atoms, 9 k-points, spin-polarised, light settings): 2.0 min on 4 vCPUs (Intel Xeon).", "r²SCAN+rVV10 single point with independent-particle optics, 2 runs (16 atoms, 96 k-points, spin-polarised): 3.4 min (1 k-point for the optics, 55 empty bands) and 19 min (111 empty bands, k·p interpolation between the k-points) on 16 vCPUs (Intel Xeon).", "Together these used 12 vCPU-hours."]}}